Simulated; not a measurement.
{"material": "Sn(100) on B-ended Mo₂B(001) (CuAl₂ structure)", "family": "metal films on borides", "design": {"metal": "Sn(100)", "substrate": "Mo2B(001):B"}, "interface": "Sn(100) on B-ended Mo₂B(001) (CuAl₂ structure)", "metal_structure": "β-tin", "model": "A clean film on a clean face, at 0 K. It is strained to a common cell with at least six of its atoms to a layer, and never to a smaller one or a multiple of that, even where the two lattices match, so it usually meets the face at many different sites. The work of adhesion is the work to part them, or twice the metal's surface energy if that is less. The contact angle follows from it by the Young–Dupré equation.", "method": "r²SCAN+rVV10 with PAW at 450 eV, in the DFT code. The learned potential PET-MAD searched for the face's reconstruction and the film's placing, and DFT relaxed the lowest that it found, with the ceramic's lower half held and the film's outer layers rigid. There is no dipole correction. Each material's crystal and surface energy, and an insulator's band edges, were calculated once beforehand, and aren't among this design's timed runs.", "check_against_measurements": {"summary": "The work of adhesion was compared with published wetting, mostly read at second hand (Samsonov 1973, Passerone 2006 and 2007, and others). Nearly all is of liquid drops, whose works were divided by 0.78, the median ratio of the liquids' measured tensions to the calculated surface energies. On 18 pairs, changes were 1.21 J/m² off, against 1.36 for predicting none. All 18 were calculated to wet fully, though 13 were measured at over 90°, perhaps on oxidised faces. Each value is then twice the metal's surface energy, whatever the substrate. With one disputed pair, Cu on TiB₂, the method is no better than predicting no change. The height is unchecked. Those pairs are all on TiB₂, ZrB₂ and HfB₂, so the other borides are unchecked, as are films of Sb, Bi and compounds.", "properties": {"work of adhesion": {"bar": "missed, with an error in a change of 1.21 J/m² where at most 0.45 was allowed, and 55% of signs right where 80% were needed", "least_change_taken_as_resolved": "1.3 J/m²"}}}, "warnings": ["This face's ending names its highest atoms, or an ionic crystal's highest cation, which needn't make up its whole outer plane."], "work_of_adhesion_J_per_m2": 1.19, "work_to_part_J_per_m2": 1.76, "work_to_part_before_sides_relax_J_per_m2": 1.94, "work_to_part_by_PET_MAD_J_per_m2": 1.5, "given_back_as_sides_relax_J_per_m2": {"film": 0.16, "ceramic": 0.02}, "contact_angle_degrees": 0, "metal_surface_energy_J_per_m2": 0.59, "ceramic_surface_energy_mean_of_both_faces_J_per_m2": 3.36, "first_layer_above_highest_ceramic_atom_angstrom": 1.95, "first_layer_to_nearest_ceramic_atom": {"Sn–Mo": {"least_angstrom": 2.79, "mean_angstrom": 2.97, "film_atoms": 10, "film_atoms_near_the_least": 8, "near_means_within_angstrom": 0.35}, "Sn–B": {"least_angstrom": 2.34, "mean_angstrom": 2.56, "film_atoms": 10, "film_atoms_near_the_least": 6, "near_means_within_angstrom": 0.35}}, "in_the_top_angstrom_of_a_cell_of_the_bare_face": "2 B and 4 Mo", "area_angstrom2": 91.7, "film_principal_strains": [0.0517, -0.0574], "angle_as_laid_between_film_shortest_in_plane_bond_and_face_shortest_repeat_degrees": 16.7, "k_mesh": [5, 2, 1], "crystals": ["Mo₂B is indexed in I4/mcm, with a = 5.530 Å, c = 4.740 Å, as DFT relaxed it. It started from the Crystallography Open Database's entry 1511240, which PET-MAD relaxed first."], "structure_relaxed_by_PET_MAD": {"cell_angstrom": [[5.53, 0.0, 0.0], [0.0, 16.59, 0.0], [0.0, 0.0, 29.752]], "elements": ["Mo", "Mo", "Mo", "Mo", "Mo", "Mo", "Mo", "Mo", "Mo", "Mo", "Mo", "Mo", "B", "B", "B", "B", "B", "B", "Mo", "Mo", "Mo", "Mo", "Mo", "Mo", "Mo", "Mo", "Mo", "Mo", "Mo", "Mo", "B", "B", "B", "B", "B", "B", "Mo", "Mo", "Mo", "Mo", "Mo", "Mo", "Mo", "Mo", "Mo", "Mo", "Mo", "Mo", "B", "B", "B", "B", "B", "B", "Mo", "Mo", "Mo", "Mo", "Mo", "Mo", "Mo", "Mo", "Mo", "Mo", "Mo", "Mo", "B", "B", "B", "B", "B", "B", "Sn", "Sn", "Sn", "Sn", "Sn", "Sn", "Sn", "Sn", "Sn", "Sn", "Sn", "Sn", "Sn", "Sn", "Sn", "Sn", "Sn", "Sn", "Sn", "Sn", "Sn", "Sn", "Sn", "Sn", "Sn", "Sn", "Sn", "Sn", "Sn", "Sn", "Sn", "Sn", "Sn", "Sn", "Sn", "Sn", "Sn", "Sn", "Sn", "Sn"], "positions_angstrom": [[3.636, 0.998, 5.507], [3.636, 6.528, 5.507], [3.636, 12.058, 5.507], [0.992, 1.898, 5.504], [0.992, 7.428, 5.504], [0.992, 12.958, 5.504], [1.894, 4.54, 5.502], [1.894, 10.07, 5.502], [1.894, 15.6, 5.502], [4.539, 3.633, 5.5], [4.539, 9.163, 5.5], [4.539, 14.693, 5.5], [2.765, 2.768, 6.698], [2.765, 8.298, 6.698], [2.765, 13.829, 6.698], [5.53, 16.589, 6.406], [5.53, 5.529, 6.406], [5.53, 11.059, 6.406], [0.936, 3.733, 7.783], [0.936, 9.263, 7.783], [0.936, 14.793, 7.783], [3.732, 4.594, 7.783], [3.732, 10.124, 7.783], [3.732, 15.654, 7.783], [4.595, 1.799, 7.784], [4.595, 7.329, 7.784], [4.595, 12.859, 7.784], [1.799, 0.935, 7.784], [1.799, 6.465, 7.784], [1.799, 11.995, 7.784], [2.765, 2.765, 8.983], [2.765, 8.295, 8.983], [2.765, 13.825, 8.983], [0.0, 0.0, 8.982], [0.0, 5.53, 8.982], [0.0, 11.06, 8.982], [3.692, 0.936, 10.179], [3.702, 6.471, 10.178], [3.701, 12.008, 10.221], [0.943, 1.831, 10.18], [0.931, 7.366, 10.179], [0.942, 12.884, 10.222], [1.838, 4.594, 10.17], [1.827, 10.125, 10.203], [1.826, 15.643, 10.199], [4.6, 3.696, 10.167], [4.588, 9.238, 10.197], [4.589, 14.757, 10.201], [-0.008, 0.009, 11.377], [0.005, 5.531, 11.361], [-0.012, 11.063, 11.425], [2.771, 2.762, 11.37], [2.758, 8.284, 11.383], [2.755, 13.822, 11.432], [0.954, 3.697, 12.508], [0.908, 9.213, 12.546], [0.902, 14.782, 12.55], [3.722, 4.597, 12.507], [3.669, 10.102, 12.552], [3.674, 15.672, 12.547], [4.602, 1.86, 12.505], [4.587, 7.346, 12.547], [4.574, 12.891, 12.604], [1.823, 0.944, 12.546], [1.838, 6.43, 12.503], [1.811, 11.99, 12.6], [2.765, 2.767, 13.263], [2.732, 8.254, 13.227], [2.735, 13.854, 13.271], [-0.033, 0.038, 13.228], [-0.002, 5.526, 13.262], [-0.029, 11.028, 13.271], [6.541, 13.351, 15.169], [6.52, 16.412, 15.337], [5.05, 20.221, 15.037], [6.39, 23.868, 15.064], [6.594, 26.874, 15.354], [3.827, 14.608, 15.354], [3.615, 17.615, 15.069], [2.282, 21.256, 15.035], [3.757, 25.066, 15.337], [3.778, 28.127, 15.172], [3.57, 11.811, 18.365], [3.518, 15.126, 18.4], [3.461, 18.429, 18.298], [3.459, 21.78, 18.33], [3.512, 25.09, 18.385], [6.333, 13.117, 18.367], [6.273, 16.435, 18.382], [6.219, 19.746, 18.327], [6.23, 23.092, 18.298], [6.284, 26.392, 18.402], [6.279, 13.714, 21.318], [6.279, 17.032, 21.318], [6.279, 20.35, 21.318], [6.279, 23.668, 21.318], [6.279, 26.986, 21.318], [3.514, 14.543, 21.318], [3.514, 17.861, 21.318], [3.514, 21.179, 21.318], [3.514, 24.497, 21.318], [3.514, 27.815, 21.318], [3.514, 12.054, 24.252], [3.514, 15.372, 24.252], [3.514, 18.691, 24.252], [3.514, 22.009, 24.252], [3.514, 25.327, 24.252], [6.279, 12.884, 24.252], [6.279, 16.202, 24.252], [6.279, 19.52, 24.252], [6.279, 22.838, 24.252], [6.279, 26.156, 24.252]]}, "structure_relaxed_by_DFT": {"cell_angstrom": [[5.53, 0.0, 0.0], [0.0, 16.59, 0.0], [0.0, 0.0, 29.752]], "elements": ["Mo", "Mo", "Mo", "Mo", "Mo", "Mo", "Mo", "Mo", "Mo", "Mo", "Mo", "Mo", "B", "B", "B", "B", "B", "B", "Mo", "Mo", "Mo", "Mo", "Mo", "Mo", "Mo", "Mo", "Mo", "Mo", "Mo", "Mo", "B", "B", "B", "B", "B", "B", "Mo", "Mo", "Mo", "Mo", "Mo", "Mo", "Mo", "Mo", "Mo", "Mo", "Mo", "Mo", "B", "B", "B", "B", "B", "B", "Mo", "Mo", "Mo", "Mo", "Mo", "Mo", "Mo", "Mo", "Mo", "Mo", "Mo", "Mo", "B", "B", "B", "B", "B", "B", "Sn", "Sn", "Sn", "Sn", "Sn", "Sn", "Sn", "Sn", "Sn", "Sn", "Sn", "Sn", "Sn", "Sn", "Sn", "Sn", "Sn", "Sn", "Sn", "Sn", "Sn", "Sn", "Sn", "Sn", "Sn", "Sn", "Sn", "Sn", "Sn", "Sn", "Sn", "Sn", "Sn", "Sn", "Sn", "Sn", "Sn", "Sn", "Sn", "Sn"], "positions_angstrom": [[3.636, 0.998, 5.507], [3.636, 6.528, 5.507], [3.636, 12.058, 5.507], [0.992, 1.898, 5.504], [0.992, 7.428, 5.504], [0.992, 12.958, 5.504], [1.894, 4.54, 5.502], [1.894, 10.07, 5.502], [1.894, 15.6, 5.502], [4.539, 3.633, 5.5], [4.539, 9.163, 5.5], [4.539, 14.693, 5.5], [2.765, 2.768, 6.698], [2.765, 8.298, 6.698], [2.765, 13.829, 6.698], [5.53, 16.589, 6.406], [5.53, 5.529, 6.406], [5.53, 11.059, 6.406], [0.936, 3.733, 7.783], [0.936, 9.263, 7.783], [0.936, 14.793, 7.783], [3.732, 4.594, 7.783], [3.732, 10.124, 7.783], [3.732, 15.654, 7.783], [4.595, 1.799, 7.784], [4.595, 7.329, 7.784], [4.595, 12.859, 7.784], [1.799, 0.935, 7.784], [1.799, 6.465, 7.784], [1.799, 11.995, 7.784], [2.765, 2.765, 8.983], [2.765, 8.295, 8.983], [2.765, 13.825, 8.983], [0.0, 0.0, 8.982], [0.0, 5.53, 8.982], [0.0, 11.06, 8.982], [3.707, 0.934, 10.164], [3.716, 6.478, 10.175], [3.703, 12.003, 10.186], [0.954, 1.819, 10.175], [0.944, 7.363, 10.164], [0.941, 12.883, 10.186], [1.844, 4.595, 10.16], [1.822, 10.12, 10.178], [1.824, 15.644, 10.168], [4.608, 3.698, 10.158], [4.586, 9.238, 10.169], [4.586, 14.762, 10.177], [0.004, 0.013, 11.344], [0.012, 5.536, 11.332], [-0.002, 11.061, 11.363], [2.778, 2.758, 11.341], [2.767, 8.282, 11.355], [2.763, 13.824, 11.371], [0.97, 3.708, 12.511], [0.917, 9.218, 12.526], [0.905, 14.769, 12.512], [3.732, 4.584, 12.51], [3.668, 10.113, 12.513], [3.678, 15.665, 12.524], [4.596, 1.857, 12.515], [4.589, 7.347, 12.544], [4.571, 12.872, 12.56], [1.827, 0.951, 12.544], [1.833, 6.442, 12.514], [1.809, 12.018, 12.561], [2.77, 2.777, 13.266], [2.744, 8.277, 13.224], [2.745, 13.869, 13.265], [-0.02, 0.018, 13.216], [0.005, 5.519, 13.26], [-0.02, 11.018, 13.259], [6.394, 13.352, 15.134], [6.414, 16.468, 15.37], [5.465, 20.092, 15.093], [6.275, 23.75, 15.107], [6.433, 26.787, 15.381], [3.663, 14.7, 15.385], [3.515, 17.733, 15.11], [2.699, 21.398, 15.093], [3.649, 25.015, 15.376], [3.635, 28.131, 15.132], [3.558, 11.838, 18.25], [3.508, 15.152, 18.348], [3.376, 18.447, 18.201], [3.36, 21.759, 18.174], [3.499, 25.147, 18.369], [6.324, 13.07, 18.252], [6.266, 16.359, 18.367], [6.126, 19.745, 18.176], [6.14, 23.056, 18.202], [6.273, 26.351, 18.348], [6.257, 13.702, 21.235], [6.257, 17.02, 21.235], [6.257, 20.338, 21.235], [6.257, 23.656, 21.235], [6.257, 26.974, 21.235], [3.492, 14.532, 21.235], [3.492, 17.85, 21.235], [3.492, 21.168, 21.235], [3.492, 24.486, 21.235], [3.492, 27.804, 21.235], [3.492, 12.043, 24.168], [3.492, 15.361, 24.168], [3.492, 18.679, 24.168], [3.492, 21.997, 24.168], [3.492, 25.315, 24.168], [6.257, 12.873, 24.168], [6.257, 16.191, 24.168], [6.257, 19.509, 24.168], [6.257, 22.827, 24.168], [6.257, 26.145, 24.168]]}, "work_of_adhesion_is_capped": "The calculated work to part is larger than the metal's own work of cohesion, so the work of adhesion is the latter. The work to part is the interface's, and a margin of under about 0.1 J/m² doesn't settle which would break first.", "run_times": ["search of a film's placings with PET-MAD (112 atoms): 85 s on 16 vCPUs (AMD EPYC).", "r²SCAN+rVV10 relaxation of a slab, 5 runs (40 to 112 atoms): 62 to 505 s each on 16 vCPUs (AMD EPYC, Intel Xeon)."]}